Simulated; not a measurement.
{"formula": "Y2Ir2In", "space_group": "C2/c", "property": "Mössbauer parameters", "of": {"nucleus": "193Ir"}, "method": {"name": "r²SCAN", "program": "dft", "known_error": "These runs use's own PAW data, which differ from the ground state's."}, "notes": ["Spin–orbit coupling is left out, which can move the gradients at and beside Ir and In. In our tests it moved some heavy elements' by next to nothing, and Bi's in Bi₂Se₃ by over half."], "structure": {"cell": {"a": 10.177, "b": 5.476, "c": 8.151, "beta": 107.16}, "sites": [["Y", "8f", 0.145, 0.1587, 0.1469], ["Ir", "8f", 0.1426, 0.3455, 0.5125], ["In", "4e", 0, 0.6523, 0.25]], "relaxed_in": "r²SCAN", "starting_structure": "a calculated one from the Alexandria database"}, "values": {"sites": {"Ir": {"isomer_shift_mm_per_s": 1.47, "quadrupole_splitting_mm_per_s": -3.05, "Vzz_1e21_V_per_m2": -18.2, "asymmetry": 0.75, "Vzz_axis": "towards a neighbouring Ir"}}}, "ground_state": {"method": "r²SCAN", "program": "dft", "energy_above_hull_meV_per_atom": 0, "magnetic_order": "none"}, "notes_on_the_results": {"notes": ["The parameters are for atoms at rest. Velocities are for the γ ray of 73 keV. The splitting has the sign of eQVzz, for the ground level's tabulated quadrupole moment Q of +751 mb (Stone, IAEA, INDC(NDS)-0833, 2021).", "By Löwdin's projections in the DFT code, Ir's d orbitals hold 8.12 electrons, and dxy + dx²−y² − (dxz + dyz)/2 − dz² is +0.23, with z along the axis of Vzz. These counts move charge from anions to cations, so they compare only between sites with like neighbours, and to about 0.03 electron. A positive imbalance makes Vzz more positive, but uneven p orbitals, which aren't counted, often outweigh it.", "The isomer shift is against Ir metal, from the density at the nucleus by a straight line that is fitted to the measured shifts of 7 sites. So few sites make the known error itself unsure, and five of them are complex ions, which we calculated in salts of our own choice."]}, "run_times": {"this_property": ["r²SCAN single point with electric field gradients (10 atoms, 1,920 k-points): 87 s on 16 vCPUs (Intel Xeon).", "r²SCAN single point with electric field gradients on a coarser k-mesh as a check (10 atoms, 1,008 k-points): 1.7 min on 4 vCPUs (Intel Xeon).", "r²SCAN single point (10 atoms, 405 k-points): 15 s on 16 vCPUs (AMD EPYC).", "Together these used 34 vCPU-minutes."]}}